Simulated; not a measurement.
{"formula": "Li4GeO4", "space_group": "Cmcm", "property": "point defect", "of": {"defect": "Eu on Li's site", "site": ["Li", "8g", 0.1474, 0.2721, 0.25]}, "method": {"name": "HSE06 supercell at one k-point, with the atoms held where r²SCAN left them after a search in PBEsol, and corrected for its size", "program": "VASP 6.6.1, with our DFT code for the band gap and the permittivities, and pydefect 0.10.1 for the correction", "known_error": "Levels of a 4f shell weren't checked against measurement, but in r²SCAN Eu's lay 1.1 and 2.9 eV nearer the valence band, in two crystals, than an empirical model of spectra puts them."}, "notes": ["Where Eu has a partly filled d or f shell, its levels are less sure, since its structures and spins come from semilocal functionals, and a hybrid too can misplace such a shell. Spin–orbit coupling is left out, though it is strong in the f shell of Eu.", "Each charge's spin was set by Hund's rule. Only the nearest neighbours are listed, so longer bonds may be left out.", "The remaining notes are on the crystal's structure and ground state.", "The gap in r²SCAN is typically 20 to 30% too narrow, by our tests."], "caution": "Some of these results are doubtful; see the notes after them.", "structure": {"cell": {"a": 7.754, "b": 7.307, "c": 6.038}, "sites": [["Li", "8e", 0.1612, 0, 0], ["Li", "8g", 0.1474, 0.2721, 0.25], ["Ge", "4c", 0, 0.6601, 0.25], ["O", "8f", 0, 0.2042, 0.5067], ["O", "8g", 0.1951, 0.5366, 0.25]], "relaxed_in": "r²SCAN", "starting_structure": "a measured one from the Crystallography Open Database"}, "values": {"host_band_gap_eV": 6.19, "stable_charges": [2, 1, -1], "transition_levels": [{"charges": "+2/+1", "above_valence_band_eV": 2.51, "below_conduction_band_eV": 3.68}, {"charges": "+1/-1", "above_valence_band_eV": 4.91, "below_conduction_band_eV": 1.28}]}, "ground_state": {"method": "r²SCAN", "program": "our DFT code", "energy_above_hull_meV_per_atom": 0, "magnetic_order": "none"}, "notes_on_the_results": {"notes": ["Charges from +4 to −4 were calculated, in a supercell of 72 atoms whose images lie 9.5 Å apart. There, at one mean-value k-point, away from Γ, VASP relaxed 36 defect structures with PBEsol, and then, with r²SCAN, the best at each charge that the defect held. A relaxation stops, often at its first step in the second functional, once it is predicted to gain under 4 meV more in the first or 8 meV in the second, and that gain is counted. One that runs out of steps may have up to 50 meV left. The size correction (after Kumagai and Oba) uses a static permittivity of 6.5 to 7.4 by axis. Of two sites it is on the one that is lowest at a charge of +2, by 0.67 eV in PBEsol. Its other charges were started only there, and on another site its levels may differ.", "VASP then ran HSE06 on six of the defect's structures and on the perfect cell, with the atoms held. Those are the states that were stable in r²SCAN or might become so, with any other spin that lay lowest in PBEsol but that neither of the two could hold, and the hybrid hasn't tested any other charge. The valence-band top is the perfect cell's highest level, moved by r²SCAN's step from its k-point to the true top, and the gap of 6.2 eV is HSE06's by our DFT code.", "As the Fermi level rises through the gap, the defect's charge goes from +2 to +1, then −1. (+2/+1) lies 2.51 eV above the valence-band top and 3.68 eV below the conduction-band bottom. (+1/−1) lies 4.91 eV above the valence-band top and 1.28 eV below the conduction-band bottom. It takes more than one electron at once (negative U), and there the charge 0 lies 0.55 eV higher.", "Counting from the valence-band top, the study from r²SCAN's energies, in the same gap, has (+2/+1) at 2.34 eV; (+1/−1) at 4.84 eV.", "At a charge of +2, with six unpaired electrons and 99% of the atoms' spin on one Eu, it has 4 O at 2.20 to 2.32 Å and 1 Li at 2.64 Å, where Li had 4 O at 1.97 to 2.11 Å and 1 Li at 2.29 Å. At a charge of +1, with seven unpaired electrons and 99% of the atoms' spin on one Eu, it has 4 O at 2.28 to 2.41 Å and 3 Li at 2.62 to 2.71 Å, where Li had 4 O at 1.97 to 2.11 Å and 3 Li at 2.29 to 2.69 Å, and lies 0.3 Å off the site. At a charge of −1, with seven unpaired electrons and 99% of the atoms' spin on one Eu, it has 6 O at 2.38 to 2.75 Å, 1 Ge at 2.66 Å and 5 Li at 2.71 to 2.83 Å, where Li had 4 O at 1.97 to 2.11 Å, 5 Li at 2.29 to 2.69 Å and 1 Ge at 2.85 Å, and lies 0.5 Å off the site, and one O atom has moved 1.4 Å off its site.", "HSE06 often makes so wide a gap too narrow, by a few tenths of an eV or, in the widest, by over 2 eV, so levels may lie further from one edge or both than is given, and one just inside the true gap may be missed.", "The remaining notes are on the crystal's structure and ground state.", "Learned potentials relaxed some other structures of this formula and put them higher, and DFT didn't calculate them, so one may still be lower."]}, "run_times": {"this_property": ["Our DFT code, r²SCAN single point (18 atoms, 60 k-points): 8 s on 4 vCPUs (Intel Xeon 6975P-C).", "Our DFT code, HSE06 single point (18 atoms, 32 k-points): 9 s on 16 vCPUs (AMD EPYC 9R45).", "Our DFT code, r²SCAN single point with band energies (18 atoms, 108 k-points, bands at 4 k-points): 9 s on 4 vCPUs (Intel Xeon 6975P-C).", "Our DFT code, r²SCAN DFPT Γ-point phonons, permittivity and Born charges with their ground state (18 atoms, 60 k-points, further k-points of its own for the field's response): 24 s on 16 vCPUs (AMD EPYC).", "pydefect, finite-size charge corrections, 42 runs: 2 to 4 s each on 4 vCPUs, summing to 1.7 min.", "Its runs, timed or not, include those on the perfect crystal, and the semilocal search for the defect's structures."]}}